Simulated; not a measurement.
{"formula": "Mn2Co", "space_group": "I4/mmm", "property": "optical response and colour of a metal", "method": {"name": "r²SCAN", "program": "dft", "known_error": "In our tests on 21 metals, its reflectance near 633 nm missed the measured one by 4 percentage points in the median, but by 19 to 28 in copper, TiN and AuAl₂, and in an earlier test by 38 in VN."}, "notes": ["The spectrum is that of independent particles, without local fields or spin–orbit coupling. The free electrons' damping isn't calculated, but taken as 0.1 eV. The transitions between bands are smeared by 0.1 eV, and their lifetimes, which would smooth peaks and dips, are left out.", "A reflectance is a flat surface's at normal incidence, and the colour is that of its mirror reflection in daylight. They and ε are means over polarisations. The film is free-standing and has that mean ε, and the sunlight is AM1.5G. The sphere is far smaller than the wavelength, and a value for a range is a mean over photon energy. The dip is the lowest clear local minimum from 390 to 750 nm, and its place is only rough.", "These are the figures of the magnetic order that is given, and can change much with that order. The plasma energy and colour can be far off if the moments are false.", "The remaining notes are on the crystal's structure and ground state.", "r²SCAN can give a metal moments that are too large, or that the real one lacks, and can choose the wrong order.", "r²SCAN's large moments on Mn made several metals' volumes over 5% too large in our tests."], "caution": "Some of these results are doubtful; see the notes after them.", "values": {"unscreened_plasma_energy_of_free_electrons_eV": null, "polarisation_of_plasmon_and_onset": "none, as they are those of the mean ε", "lowest_plasmon_eV": null, "interband_onset_eV": null, "reflectance_percent": {"450 nm": 56, "550 nm": 53, "633 nm": 51, "650 nm": 51}, "permittivity_at_633_nm": {"ε1": 8.5, "ε2": 21}, "dip_in_reflectance": {"wavelength_nm": 600, "reflectance_percent": 50}, "interband_ε2": {"0.5 eV": 56, "0.75 eV": 54, "1 eV": 38, "1.25 eV": 30, "1.5 eV": 29, "2 eV": 21, "3 eV": 19, "5 eV": 7.9}, "colour_CIELAB": {"L*": 78, "a*": -2, "b*": -3, "C*": 4}, "sunlight_absorbed_by_an_opaque_piece_percent": 43, "daylight_through_a_10_nm_film_percent": 18, "width_of_hyperbolic_range_eV": 0.0, "absorption_of_a_small_sphere_in_water_um2_per_um3": {"400 to 700 nm": 9.9, "700 to 1350 nm": 4.1}, "mean_interband_ε2_from_800_to_2500_nm": 40}, "structure": {"cell": {"a": 2.974, "c": 8.509}, "sites": [["Mn", "4e", 0, 0, 0.3385], ["Co", "2a", 0, 0, 0]], "relaxed_in": "r²SCAN", "starting_structure": "a calculated one from the Alexandria database"}, "ground_state": {"method": "r²SCAN", "program": "dft", "energy_above_hull_meV_per_atom": 0, "magnetic_order": "antiferromagnetic"}, "notes_on_the_results": {"notes": ["In this method it is a semimetal, whose few free carriers depend on how the Fermi level is smeared. Their plasma energy comes out about 1.4 eV (1.5 across c and 0.8 along c), which is too rough to count as a value, and the plasmon gets none either.", "Up to 8 eV, the mean ε₂ of the transitions between bands has a local peak of 29 at 2.4 eV. It is already over 1 at 0.3 eV, the lowest energy that is looked at, so no onset is given.", "The absorption of a small sphere of it in water has no strong, clear peak between 0.5 and 5 eV, but rises to 64 μm² per μm³ by 5 eV. The sphere's plasmon needs ε₁ near −3.5 and a small ε₂.", "From 2.78 eV to 3.23 eV, ε₁ is negative for one polarisation and positive for another, and that is the widest of several such stretches. But to count as hyperbolic it has to be larger in size than ε₂ in both, and no such range is 0.05 eV wide. Within that stretch it comes nearest at 3.01 eV, where ε is 6.3 + 18i across c and −7.5 + 22i along c.", "The remaining notes are on the crystal's structure and ground state.", "The crystal's relaxation moved far from the starting structure.", "The crystal's relaxation began in space group C2/m with 6 atoms in the primitive cell, and ended within 0.03 Å of the higher symmetry of space group I4/mmm."]}, "run_times": {"this_property": ["r²SCAN single point with independent-particle optics (6 atoms, 1,176 k-points, 588-point k-mesh for the optics, 104 bands, k·p interpolation between the k-points, spin-polarised): 70 s on 16 vCPUs (AMD EPYC)."]}}